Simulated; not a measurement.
{"formula": "Y3Ga5", "space_group": "Cmcm", "property": "electric field gradients and quadrupole couplings", "method": {"name": "r²SCAN", "program": "dft", "known_error": "In our tests on 74 crystals, 83 quadrupole couplings of various elements lay typically 10% from the measured ones, and within 25% four times in five, though small ones can be far off."}, "notes": ["The gradients are for atoms at rest. Vzz is the tensor's principal value of largest size. A coupling is the size of eQVzz/h, for the isotope's tabulated quadrupole moment Q (Stone, IAEA, INDC(NDS)-0833, 2021). A site's number counts its element's sites in the structure's order."], "caution": "Some of these results are doubtful; see the notes after them.", "values": {"sites": {"Y1": {"Vzz_1e21_V_per_m2": 0.92, "asymmetry": 0.04}, "Y2": {"Vzz_1e21_V_per_m2": 2.69, "asymmetry": 0.55}, "Ga1": {"Vzz_1e21_V_per_m2": 5.11, "asymmetry": 0.96, "Vzz_axis": "along a", "isotope": "69Ga", "quadrupole_coupling_size_MHz": 21.1, "highest_NQR_line_MHz": 12.1}, "Ga2": {"Vzz_1e21_V_per_m2": 4.15, "asymmetry": 0.03, "Vzz_axis": "towards a neighbouring Ga", "isotope": "69Ga", "quadrupole_coupling_size_MHz": 17.2, "highest_NQR_line_MHz": 8.59}, "Ga3": {"Vzz_1e21_V_per_m2": 4.71, "asymmetry": 0.36, "Vzz_axis": "towards a neighbouring Ga", "isotope": "69Ga", "quadrupole_coupling_size_MHz": 19.5, "highest_NQR_line_MHz": 9.94}}}, "structure": {"cell": {"a": 9.311, "b": 7.571, "c": 9.581}, "sites": [["Y", "4c", 0, 0.1506, 0.25], ["Y", "8e", 0.2987, 0, 0], ["Ga", "4c", 0, 0.5342, 0.25], ["Ga", "8f", 0, 0.1851, 0.5574], ["Ga", "8g", 0.2011, 0.7939, 0.25]], "relaxed_in": "r²SCAN", "starting_structure": "a guess, made by putting other elements into another crystal's structure, and relaxing or resizing it with learned potentials"}, "ground_state": {"method": "r²SCAN", "program": "dft", "energy_above_hull_meV_per_atom": 39, "magnetic_order": "none"}, "notes_on_the_results": {"notes": ["By Löwdin's projections, Ga1's p orbital along the axis of Vzz holds 0.66 electrons, and the two across it 0.75 each on average; Ga2's p orbital along the axis of Vzz holds 0.69 electrons, and the two across it 0.80 each on average; Ga3's p orbital along the axis of Vzz holds 0.67 electrons, and the two across it 0.81 each on average. These counts move charge from anions to cations, so they compare only between sites with like neighbours, and to about 0.03 electron. In our tests an imbalance of under 0.2 electron followed the gradient poorly.", "At Y1 and Y2, a coarser mesh of k-points may change the gradient by up to a quarter, or by 0.04 × 10²¹ V/m² where it is small.", "Where the asymmetry is near 1, Vzz's sign and axis say little.", "The remaining notes are on the crystal's structure and ground state.", "Another structure of this formula, one built by analogy with a form of Tb₃Ga₅, in space group Pnma, lies 9 meV per atom below the crystal."]}, "run_times": {"this_property": ["r²SCAN single point with electric field gradients, 2 runs (16 atoms): 11 s (256 k-points) and 15 s (648 k-points) on 16 vCPUs (AMD EPYC).", "r²SCAN single point (16 atoms, 256 k-points): 19 s on 16 vCPUs (AMD EPYC).", "Together these used 12 vCPU-minutes."]}}